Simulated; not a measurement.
{"formula": "CsEuAsS3", "space_group": "P2_1/c", "property": "dielectric response", "method": {"name": "r²SCAN+rVV10 finite displacements for the vibrations and the Born charges, by forces and Berry phases, and HSE06 perturbation theory for the electronic permittivity, at 0 K, in its magnetic order", "program": "dft", "known_error": "In our tests of this method on magnetic insulators in which HSE06 gave a value, most of them with a U, the electronic permittivity was typically 5% from the measured one (12 crystals, whose mean errors reached 10%), and the static one typically 7% (15, many measured at room temperature, whose mean errors reached 21%)."}, "notes": ["Perturbation theory here doesn't take r²SCAN with spin, so the electronic permittivity is HSE06's, on the same structure. In our tests HSE06's electronic permittivity was 5% below the measured one in MnO, but 20 and 51% above it in two compounds of Eu.", "The indices and the reflectance, at normal incidence, hold well below the gap and above the vibrations, and the polarisability is by Clausius and Mossotti's relation. A single permittivity is a mean over directions, and the single index and the reflectance follow from the mean electronic permittivity. The principal indices are listed lowest first, and the birefringence is their spread.", "Tensors have x along a and y in the plane of a and b, and a Born tensor is that of the atom at its site's listed position, with a row for each direction of the field. An element's sites are numbered in the structure's order.", "The listed frequencies are harmonic, at Γ and transverse, with each degenerate set given once. Stability away from Γ wasn't calculated.", "The remaining notes are on the crystal's structure and ground state.", "r²SCAN can make the volume of a compound of divalent Eu 5% too small.", "r²SCAN puts europium's filled 4f states too high, so the real gap may be much wider than r²SCAN's.", "r²SCAN+rVV10 can choose the wrong magnetic order, or give one to a crystal that really has none."], "caution": "Some of these results are doubtful; see the notes after them.", "values": {"static_permittivity": 10.2, "electronic_permittivity": 4.6, "ionic_permittivity": 5.64, "refractive_index": 2.15, "principal_refractive_indices": [2.084, 2.164, 2.187], "birefringence": 0.103, "reflectance_below_the_gap": 0.133, "electronic_polarisability_Å3_per_formula_unit": 21.7, "static_permittivity_tensor": [[7.62, 0, 0.98], [0, 9.61, 0], [0.98, 0, 13.5]], "electronic_permittivity_tensor": [[4.37, 0, -0.11], [0, 4.68, 0], [-0.11, 0, 4.75]], "born_charges_e": [{"site": "Cs", "mean": 1.51, "tensor": [[1.91, -0.05, 0.11], [-0.03, 1.32, -0.02], [0.06, -0.14, 1.3]]}, {"site": "Eu", "mean": 2.13, "tensor": [[1.36, -0.04, -0.29], [-0.16, 2.71, 0.24], [-0.26, 0.18, 2.32]]}, {"site": "As", "mean": 1.52, "tensor": [[1.44, 0.47, -0.27], [0.3, 1.37, 0.88], [-0.14, 0.77, 1.73]]}, {"site": "S1", "mean": -1.82, "tensor": [[-1.63, 0.68, -0.16], [0.38, -2.32, 0.42], [-0.23, 0.67, -1.5]]}, {"site": "S2", "mean": -1.71, "tensor": [[-1.36, 0.13, 0.52], [0.11, -1.46, -0.41], [0.41, -0.05, -2.3]]}, {"site": "S3", "mean": -1.63, "tensor": [[-1.72, 0.12, 0.09], [-0.1, -1.62, -0.14], [0.17, 0.09, -1.55]]}], "infrared_active_frequencies_cm-1": [34, 44, 47, 55, 57, 61, 64, 73, 77, 81, 83, 91, 93, 99, 102, 129, 132, 151, 153, 167, 174, 199, 207, 213, 217, 223, 233, 322, 331, 348, 351, 373, 376], "permittivity_that_each_adds": [1.12, 0.1, 0.01, 0.17, 0.1, 0.0, 0.05, 1.07, 0.26, 0.14, 0.35, 0.24, 0.13, 0.08, 0.09, 0.06, 0.35, 0.02, 0.06, 0.04, 0.22, 0.11, 0.11, 0.09, 0.01, 0.08, 0.06, 0.01, 0.15, 0.17, 0.13, 0.03, 0.03], "other_optical_frequencies_cm-1": [34, 41, 48, 49, 54, 54, 58, 63, 64, 70, 81, 81, 82, 88, 92, 101, 101, 109, 130, 133, 153, 162, 174, 180, 202, 207, 212, 216, 240, 246, 316, 316, 343, 355, 376, 376], "highest_polar_longitudinal_frequency_cm-1": 383}, "structure": {"cell": {"a": 9.391, "b": 8.35, "c": 8.78, "beta": 104.39}, "sites": [["Cs", "4e", 0.0907, 0.0735, 0.2234], ["Eu", "4e", 0.4388, 0.7199, 0.464], ["As", "4e", 0.2868, 0.0481, 0.6508], ["S", "4e", 0.1819, 0.6893, 0.0771], ["S", "4e", 0.2657, 0.0805, 0.898], ["S", "4e", 0.4697, 0.0219, 0.2845]], "relaxed_in": "r²SCAN+rVV10", "starting_structure": "a measured one from the Crystallography Open Database"}, "ground_state": {"method": "r²SCAN+rVV10", "program": "dft", "energy_above_hull_meV_per_atom": 12, "magnetic_order": "ferromagnetic", "kind_of_order_is_decided_in_this_method": false}, "notes_on_the_results": {"notes": ["Of the 5.64 that the ions add to the mean permittivity, 1.12 comes from the vibration at 34 cm⁻¹ (kinetic energy 53% Eu, 22% Cs and 22% S) and 1.07 from that at 73 cm⁻¹ (58% S and 28% Cs). The polar vibrations' mean frequency, weighted by what each adds and taken over inverse squares, is 60 cm⁻¹.", "The lowest optical vibration's kinetic energy is 53% Eu, 22% Cs and 22% S, and the highest one's 79% S and 21% As.", "Where the gap without exact exchange is narrow or closed, as it is here, HSE06's electronic permittivity can be far off.", "The structure's symmetry forbids piezoelectricity.", "For comparison, the crystal was relaxed again and calculated wholly in PBEsol, with a U of 8.8 eV on Eu, without dispersion forces. Its volume there is 0.2% smaller. Its gap on the k-mesh is then 2.04 eV. That gives a mean electronic permittivity of 5.15 and a static one of 12.1, with the lowest vibration at 30 cm⁻¹. That relaxation, and any run in PBEsol with phonons or Berry phases, count in this record's times, but not in its values.", "The remaining notes are on the crystal's structure and ground state.", "The magnetic order is undecided, since the lowest states are too close to rank with confidence."]}, "run_times": {"this_property": ["r²SCAN+rVV10 finite-difference Γ-point phonons with their ground state (24 atoms, 60 k-points, spin-polarised): 50 min on 16 vCPUs (Intel Xeon).", "r²SCAN+rVV10 single point with Berry-phase polarisation, 37 runs (24 atoms, 100 k-points, spin-polarised): 55 s to 4.3 min each on 16 vCPUs (Intel Xeon), summing to 1.8 h.", "HSE06 single point (24 atoms, 18 k-points, spin-polarised): 2.3 min on 16 vCPUs (Intel Xeon).", "HSE06 DFPT permittivity and Born charges with their ground state (24 atoms, 18 k-points, further k-points of its own for the field's response, spin-polarised): 30 min on 32 vCPUs (Intel Xeon).", "PBEsol+U single point (24 atoms, 18 k-points, spin-polarised): 49 s on 4 vCPUs (Intel Xeon).", "PBEsol+U single point (24 atoms, 60 k-points, spin-polarised): 21 s on 16 vCPUs (AMD EPYC).", "PBEsol+U relaxation (24 atoms, 18 k-points, spin-polarised, 5 steps): 18 s on 16 vCPUs (AMD EPYC).", "PBEsol+U single point with band energies, 3 runs (24 atoms, 60 k-points, spin-polarised): from 29 s (bands at 21 k-points) to 36 s (bands at 48 k-points) on 16 vCPUs (AMD EPYC), summing to 1.7 min.", "PBEsol+U DFPT Γ-point phonons, permittivity and Born charges with their ground state (24 atoms, 24 k-points, further k-points of its own for the field's response, spin-polarised): 6.6 min on 16 vCPUs (Intel Xeon).", "PBEsol+U DFPT Γ-point phonons with their ground state (24 atoms, 90 k-points, spin-polarised): 14 min on 16 vCPUs (Intel Xeon).", "Together these used 64 vCPU-hours."]}}